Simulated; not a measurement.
{"formula": "BiSc(BO3)2", "space_group": "R-3", "property": "point defect", "of": {"defect": "N on O's site"}, "method": {"name": "r²SCAN supercell at one k-point, searched from several starting structures in PBEsol, corrected for its size, and set against HSE06's band edges", "program": "VASP 6.6.1, with our DFT code for the band edges and the permittivity, and pydefect 0.10.1 for the correction", "known_error": "Twenty-four acceptors' levels were 0.26 eV from measured ones on average, and mostly too deep; formation energies were 0.5 eV off for Schottky and Frenkel pairs, nearly all in halides, and a like calculation of neutral oxygen vacancies was 0.8 eV off."}, "notes": ["Charges from +3 to −1 were calculated, in a supercell of 80 atoms whose images lie 9.9 Å apart. There, at one mean-value k-point, away from Γ, VASP relaxed 15 defect structures with PBEsol, and then, with r²SCAN, the best at each charge that the defect held. A relaxation stops, often at its first step in the second functional, once it is predicted to gain under 4 meV more in the first or 8 meV in the second, and that gain is counted. One that runs out of steps may have up to 50 meV left. The size correction (after Kumagai and Oba) uses a static permittivity of 19 to 22 by axis.", "N₂ and O₂ are taken as no richer than at 1000 K and 1 bar, and all else is at 0 K.", "The remaining notes are on the crystal's structure and ground state.", "With spin–orbit coupling a gap in r²SCAN is usually too narrow, so it needn't be nearer the real one than the gap without."], "caution": "Some of these results are doubtful; see the notes after them.", "structure": {"cell": {"a": 4.949, "c": 16.133}, "sites": [["Bi", "3a", 0, 0, 0], ["Sc", "3b", 0, 0, 0.5], ["B", "6c", 0, 0, 0.2438], ["O", "18f", 0.0341, 0.2937, 0.2448]], "relaxed_in": "r²SCAN", "starting_structure": "a calculated one, made by putting other elements into a structure from the Materials Project or the Crystallography Open Database and relaxing it with the learned potential PET-OMat"}, "values": {"host_band_gap_eV": 5.13, "stable_charges": [2, 1, 0, -1], "transition_levels": [{"charges": "+2/+1", "above_valence_band_eV": 0.62, "below_conduction_band_eV": 4.51}, {"charges": "+1/0", "above_valence_band_eV": 0.7, "below_conduction_band_eV": 4.43}, {"charges": "0/-1", "above_valence_band_eV": 1.58, "below_conduction_band_eV": 3.55}], "formation_energy_with_fermi_level_at_valence_band_top_eV": {"+3": 2.5, "+2": 2.23, "+1": 2.85, "0": 3.54, "-1": 5.12}, "formation_energy_with_fermi_level_in_mid_gap_eV": 2.56, "growth_for_these_energies": {"favours_the_defect": "most", "chemical_potentials_from_elements_at_0_K_eV": {"N": -1.03, "O": -2.27}, "in_equilibrium_with": ["elemental Bi", "N₂ gas at 1000 K and 1 bar", "solid Bi₃B₅O₁₂ from the Materials Project", "solid ScBO₃ from the Materials Project"]}, "unpaired_electrons": {"+2": 1, "+1": 0, "0": 1, "-1": 0}, "capture_of_a_carrier": {"charge_before": 0, "captures": "electron", "zero_phonon_line_eV": 3.55, "relaxation_energy_eV": 1.18, "mean_phonon_energy_meV": 74, "huang_rhys_factor": 15.9, "classical_barrier_to_nonradiative_capture_eV": 1.19, "emission_peak_if_radiative_eV": 2.37, "emission_width_at_300_K_eV": 0.74}}, "ground_state": {"method": "r²SCAN", "program": "our DFT code", "energy_above_hull_meV_per_atom": 0, "magnetic_order": "none"}, "notes_on_the_results": {"notes": ["Aligned by the mean electrostatic potential, HSE06's valence-band top lies 0.59 eV below r²SCAN's, and its conduction-band bottom 0.35 eV above r²SCAN's, whose gap is 4.18 eV with the supercell's settings. These values leave out spin–orbit coupling, which narrows the ground state's gap by 0.79 eV. Unless it is said below, a deep level stays put while those edges move, so its depth changes by that edge's shift.", "At a charge of −1, it has 1 B at 1.41 Å, 1 Sc at 2.09 Å and 1 Bi at 2.17 Å, where O had 1 B at 1.38 Å and 1 Sc at 2.11 Å. At a charge of 0, with one unpaired electron and 74% of the atoms' spin on one N, it has 1 B at 1.44 Å and 1 Sc at 2.22 Å, where O had 1 B at 1.38 Å and 1 Sc at 2.11 Å. At a charge of +1, it has 1 B at 1.44 Å, 1 Bi at 2.16 Å and 1 Sc at 2.25 Å, where O had 1 B at 1.38 Å and 1 Sc at 2.11 Å. At a charge of +2, with one unpaired electron and 69% of the atoms' spin on one N, it has 1 B at 1.49 Å and 1 Bi at 2.23 Å, where O had 1 B at 1.38 Å, 1 Sc at 2.11 Å and 1 Bi at 2.40 Å (of which 1 Sc is now 2.34 Å away).", "At a charge of +3 it or the atoms near it can rearrange, but the best such structure that was found misses being stable by 0.28 eV where it comes nearest: it has 1 B at 1.46 Å, 1 O at 1.56 Å and 1 Bi at 2.27 Å, where O had 1 B at 1.38 Å, 1 Sc at 2.11 Å and 1 Bi at 2.40 Å (of which 1 Sc is now 2.49 Å away), and lies 0.3 Å off the site, and one O atom has moved 0.8 Å towards the defect's site.", "At a charge of 0 the defect can capture an electron from the conduction-band bottom, which frees 3.55 eV. The atoms then move, by 3.5 amu^½ Å in mass-weighted distance, and give 1.18 eV to phonons, so the emission peaks at 2.37 eV. Of that relaxation, 0.41 eV is the correction for the cell's size, mostly for the ions' polarisation beyond it. The motion and its forces are only those within the cell. By the forces that set off that motion, the phonons' mean energy is 74 meV, and so the Huang–Rhys factor is 16. That makes the band 0.69 eV wide at half its height in the cold, and 0.74 eV at 300 K. The two states' parabolas cross 1.2 eV up, which is the classical barrier to capture without light. Any error in HSE06's gap passes into these energies. Stiff modes rule the phonons' mean energy, so the Huang–Rhys factor is a lower bound. The electron is taken from its band's edge, though by this method it first traps itself in this crystal, by 0.74 eV, which would lower the zero-phonon line by as much. In our tests in GaN, this method's emission peaks were 0.15 to 0.9 eV too low.", "By this method, the last hole at a charge of +2 is bound hardly more deeply, if at all, than one that traps itself in the perfect crystal, which gains 0.49 eV with its self-interaction avoided. So it may belong or pass to the host, and that charge may not be stable. The charge +1 is stable by only 0.04 eV, which is within this method's error, so it may not be stable at all. Only the nearest neighbours are listed, so longer bonds may be left out. In such a compound of Bi, HSE06's gap may be too wide as well as too narrow, and the levels' depths err with it. The edges' error also passes into the formation energies of charged states, and of those with a shallow or localised carrier.", "The remaining notes are on the crystal's structure and ground state.", "Without spin–orbit coupling, a wide gap in r²SCAN of an oxide of Bi is typically within about 10% of the measured edge of absorption."]}, "run_times": {"this_property": ["Our DFT code, r²SCAN single point (10 atoms, 98 k-points): 6 s on 4 vCPUs (AMD EPYC).", "Our DFT code, HSE06 single point with band energies (10 atoms, 4×4×4 k-mesh, bands at 2 k-points): 20 s on 16 vCPUs (AMD EPYC).", "Our DFT code, r²SCAN single point with band energies (10 atoms, 196 k-points, bands at 4 k-points): 7 s on 4 vCPUs (AMD EPYC).", "Our DFT code, r²SCAN DFPT Γ-point phonons, permittivity and Born charges with their ground state (10 atoms, 98 k-points, further k-points of its own for the field's response): 19 s on 16 vCPUs (AMD EPYC).", "pydefect, finite-size charge corrections, 18 runs: 2 to 3 s each on 4 vCPUs, summing to 43 s.", "Its runs, timed or not, include those on the perfect crystal, and any on an element, but not those behind its hull of competing phases."]}}